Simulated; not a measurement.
{"formula": "BaTe", "space_group": "P6_3/mmc", "property": "orbital make-up of the electronic states", "method": {"name": "r²SCAN+rVV10, with Löwdin's projections of the states", "program": "our DFT code", "known_error": "In our tests on 61 crystals, our DFT code and VASP agreed within 0.05 eV on a centre and 1 point on a share nine times in ten, but another choice of orbitals often changes a share by 10 to 60% of itself, and typically moves a centre by 0.1 eV, or by 0.3 for an early metal's d and 0.7 for a metal's p."}, "notes": ["Our DFT code projects the states on free atoms' orbitals, made orthogonal by Löwdin's method, and our own script averages over energy, so counts and shares are approximate.", "A shell's centre is the mean energy of the middle 80% of its filled states, over all its element's atoms, and its marks are the means around their 10% and 90% points. Its count includes its share of the bonds, so a formally empty shell has one too.", "Energies are from the valence-band top, and states are counted down to −17 eV. A shell may have gaps between its marks, so its centre is a mean and needn't be a level. Weight in a distant band can pull a mark far out, and the centre too.", "The shares of the highest filled and the lowest empty state are means over any states that are degenerate with them. Those within 0.3 eV can differ, since a flatter band nearby can outweigh that state.", "The rest of the states lies in shells that aren't named, such as most elements' outer s, or in no orbital, as between the atoms. Most metals' empty p shells aren't projected on, so their neighbours' counts and shares take in part of that weight.", "The empty d shell of Ba is projected on for the shares, and not for the counts.", "The d shell of Ba is wide enough to take in part of the neighbours' states, so its weight in the filled states can be too high.", "These states are calculated without spin–orbit coupling, which would split Ba 5p and Te 5p.", "The remaining notes are on the crystal's structure and ground state.", "The gap in r²SCAN+rVV10 is typically 20 to 30% too narrow, by our tests."], "structure": {"cell": {"a": 4.803, "c": 8.586}, "sites": [["Ba", "2c", "1/3", "2/3", 0.25], ["Te", "2a", 0, 0, 0]], "relaxed_in": "r²SCAN+rVV10", "starting_structure": "a calculated one from the Alexandria database"}, "values": {"filled_shells": {"Ba 5p": {"electrons_per_atom": 6.0, "centre_eV": -13.02, "lower_mark_eV": -13.2, "upper_mark_eV": -12.7}, "Te 5s": {"electrons_per_atom": 1.9, "centre_eV": -9.66, "lower_mark_eV": -10.6, "upper_mark_eV": -9.5}, "Te 5p": {"electrons_per_atom": 5.4, "centre_eV": -1.35, "lower_mark_eV": -2.1, "upper_mark_eV": -0.7}}, "shares_within_0.3_eV_of_the_valence_band_top_percent": {"Te 5p": 90, "Ba 5d": 7, "the rest": 3}, "shares_within_0.3_eV_of_the_conduction_band_bottom_percent": {"Ba 5d": 87, "Te 5p": 3, "Te 5s": 1, "the rest": 9}, "shares_of_the_highest_filled_state_percent": {"Te 5p": 96, "the rest": 4}, "shares_of_the_lowest_empty_state_percent": {"Ba 5d": 89, "Te 5s": 2, "the rest": 8}}, "ground_state": {"method": "r²SCAN+rVV10", "program": "our DFT code", "energy_above_hull_meV_per_atom": 79, "magnetic_order": "none"}, "notes_on_the_results": {"notes": ["The highest energy at which Ba 5p holds most of the states is −12.88 eV, and the next band begins 2.70 eV above that.", "The remaining notes are on the crystal's structure and ground state.", "The crystal lies 79 meV per atom above another structure of this formula, a measured one (COD 9008602) in space group Fm-3m."]}, "run_times": {"this_property": ["Our DFT code, r²SCAN+rVV10 single point with density of states, 2 runs (4 atoms, 108 k-points, 1,183-point k-mesh for the density of states): 21 to 26 s each on 4 vCPUs (Intel Xeon).", "Of these, the runs added for the analysis of the shells (methods run: r²SCAN+rVV10) used 1.7 vCPU-minutes.", "Of these, the runs added for the analysis of the band edges (methods run: r²SCAN+rVV10) used 84 vCPU-seconds.", "A calculation may also rest on runs that weren't added for it."]}}